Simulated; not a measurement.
{"formula": "CsHgBeF6", "space_group": "C2", "property": "refractive index and optical absorption", "method": {"name": "r²SCAN by independent particles, moved to HSE06's gap, without excitons, local fields, phonons or spin–orbit coupling", "program": "dft", "known_error": "We have no test on magnets, and in our tests on 54 other crystals with direct gaps over 1.2 eV, it missed the refractive index measured below the gap by 3% on average."}, "notes": ["Spin–orbit coupling, which is left out, narrows the band gap by an estimated 0.05 eV, and may move the onsets by as much.", "The onsets share the error of HSE06's gap. We have no test on such magnets, and in our tests on 44 magnetic insulators of 3d metals HSE06 missed the measured gap by 0.7 eV on average.", "The remaining notes are on the crystal's structure and ground state.", "r²SCAN can choose the wrong magnetic order, or give one to a crystal that really has none."], "caution": "Some of these results are doubtful; see the notes after them.", "values": {"refractive_index_at_long_wavelengths": 1.64, "electronic_permittivity": 2.7, "refractive_index_at_589_nm": 1.48, "refractive_index_at_589_nm_by_polarisation": {"along b": 1.24, "along a": 1.41, "along c": 1.78}, "birefringence_at_long_wavelengths": 0.127, "birefringence_at_589_nm": 0.547, "abbe_number": null, "onset_of_direct_absorption_at_1_per_μm_eV": 2.06, "onset_above_band_gap_eV": 0.07, "onset_of_direct_absorption_at_10_per_μm_eV": 2.06, "direct_absorption_at_589_nm_per_μm": 14, "efficiency_of_an_ideal_solar_cell_0.5_μm_thick_by_direct_absorption_percent": 10.5}, "structure": {"cell": {"a": 5.449, "b": 9.202, "c": 6.35, "beta": 89.68}, "sites": [["Cs", "2a", 0, 0, 0], ["Hg", "2b", 0, 0.3037, 0.5], ["Be", "2b", 0, 0.6297, 0.5], ["F", "4c", 0.1836, 0.5307, 0.3853], ["F", "4c", 0.1531, 0.7288, 0.6525], ["F", "4c", 0.143, 0.302, 0.7884]], "relaxed_in": "r²SCAN", "starting_structure": "a calculated one from the Alexandria database"}, "ground_state": {"method": "r²SCAN", "program": "dft", "energy_above_hull_meV_per_atom": 39, "magnetic_order": "antiferromagnetic"}, "notes_on_the_results": {"notes": ["Every transition is moved up by 1.23 eV, which makes the least direct gap 2.06 eV, as in HSE06. The band gap in HSE06 is 1.99 eV, and without phonons nothing is absorbed between the two.", "The transition across r²SCAN's least direct gap is forbidden or nearly so: its Kane energy 2|p|²/m is under 0.01 eV. No transition at that point up to 3.0 eV higher has a mean Kane energy of 1 eV. But absorption is strong just above that gap, so the transition across the least direct gap doesn't describe the edge.", "Some polarisation reaches 1 per μm at 2.06 eV, but from 2.16 to 2.58 eV none does, and only at 2.72 eV do they all. The first polarisation lies along b and the last along b, 0° apart. In between, the strongest absorption falls back to 0.00 per μm, at 2.28 eV.", "Up to 9 eV, the mean ε₂, smoothed by 0.1 eV, has 6 peaks, of which the lowest in energy and the most prominent are 0.66 at 2.1 eV, 1.7 at 3.0 eV, 4.2 at 4.2 eV and 0.79 at 8.4 eV.", "Light of 589 nm lies above the direct gap, so the index there is the real part of a complex one, which we haven't tested and which can change fast with the wavelength. The mean index rises by 0.0693 from 656 to 486 nm, for an Abbe number of 6.1, which doesn't count, since the crystal absorbs at or near those wavelengths.", "The mean indices, the absorption, its onsets and the efficiency are from n and k averaged over the three principal polarisations, whose permittivities are the eigenvalues of the complex tensor. The electronic permittivity is the mean of those eigenvalues in the static limit, and so needn't be the mean index squared. At 589 nm the three polarisations have indices of 1.24, 1.41 and 1.78, and coefficients 4πk/λ of 33, 7.4 and 0.39 per μm. The onsets that are given for single polarisations are for linear ones, which needn't be these. Where the polarisations differ much, a real film or powder can be far from their mean, depending on its grains' size and orientation. Strong transitions at lower photon energies push at least one polarisation's ε₁ near or below zero there. Local fields and those transitions' lifetimes would move and weaken that resonance, so the values at this wavelength are only rough.", "Sunlight (AM1.5G) offers 14.8 mA/cm² above the band gap of 1.99 eV, of which a film 500 nm thick on a mirror, with no reflection at its front, absorbs 6.8 by direct transitions. With only the radiative loss of a perfect absorber with that gap, a film's efficiency would be 10.5%. That is as uncertain as the absorption near the edge.", "At photon energies where a polarisation has a negative ε₁ and an ε₂ under 0.05, it reflects light and hardly absorbs it, so its k counts as zero in the absorption, the onsets and the efficiency.", "The shift exceeds the gap that it corrects, so the strength of the absorption near the edge is uncertain. Where that absorption is strong, the index is uncertain too, even at long wavelengths. In a magnet one shift for all transitions is crude, and those within an ion's own shell, which colour many such crystals, are missing. If p, d or f levels of Hg form a band edge, spin–orbit coupling mixes them, which can brighten a weak or forbidden transition, though not one that parity forbids, and can shrink the spread between polarisations.", "The remaining notes are on the crystal's structure and ground state.", "The crystal's relaxation moved far from the starting structure.", "Where a spin is spread over several atoms, as here, the gap in r²SCAN was typically about half of HSE06's in our tests."]}, "run_times": {"this_property": ["HSE06 single point with band energies (18 atoms, 24 k-points, bands at 5 k-points, spin-polarised): 84 s on 16 vCPUs (Intel Xeon).", "r²SCAN single point with independent-particle optics (18 atoms, 120 k-points, 60-point k-mesh for the optics, 137 bands, k·p interpolation between the k-points, spin-polarised): 84 s on 16 vCPUs (Intel Xeon).", "r²SCAN single point with independent-particle optics (18 atoms, 120 k-points, 1 k-point for the optics, 25 empty bands, spin-polarised): 36 s on 16 vCPUs (Intel Xeon).", "Together these used 54 vCPU-minutes."]}}